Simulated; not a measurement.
{"material": "amorphous Si₀.₆Y₀.₄O₁.₅₄N₀.₁₇ on 4H-SiC", "family": "amorphous insulators on GaN and silicon carbide", "design": {"channel": "4H-SiC", "host": "Si", "guest": "Y", "share": 0.4, "nitrogen": 0.1}, "what": "one periodic stack of amorphous Si₀.₆Y₀.₄O₁.₅₄N₀.₁₇ and 4H-SiC(0001), with two interfaces", "formula": "Y16C120H24N8O72Si144", "method": "Quenched from the melt with the learned potential PET-MAD, and partly relaxed in r²SCAN with the channel's inner planes held. The barriers use this stack's line-up, HSE06 edges for the channel, and dielectric-dependent PBE0 edges for the vibrating glass. The channel is two mirrored halves, whose backs are capped with hydrogen and face each other across a gap.", "check_against_measurements": {"summary": "Barriers for holes were compared with 18 photoemission values from three groups, mostly of simple oxides on GaN. A change of insulator within one group's values was 0.63 eV off, against 1.03 eV for predicting no change, but among the metal oxides alone it was hardly better than predicting no change. Barriers for electrons failed the same check (1.6 eV off, no better than no change), and oxynitrides, the interface's own dipole and the other properties are unchecked.", "properties": {"barrier for holes": {"bar": "missed, with an error in a change of 0.63 eV, where 0.5 was allowed and predicting no change gives 1.03", "least_change_taken_as_resolved": "0.65 eV"}}, "failed": {"barrier for electrons": "an error in a change of 1.63 eV, against a bar of 0.50 and 1.60 for predicting no change"}}, "known_limit": "Against 12 measured cases on GaN and SiC, ten of this method's conduction edges were within about 0.8 eV, as often high as low. MgO's was about 3 eV too low, and that of an oxide of Al and Ti 1.5 eV too high. So a change in the barrier for electrons between insulators was no better than predicting none.", "caveats": ["By our own rule, a cell is partly crystallised if its cations' strongest Bragg peak is over half a perfect crystal's. Glassy ones have 0.15 to 0.4 of it, and some lie between.", "The hybrid's gaps of these glasses can miss those of real films by about 2 eV either way. Silica's is 9.9 eV against a measured 8.9 (Afanas'ev and Stesmans, 2000), and MgO's barriers on GaN are 2.3 eV for holes and 0.1 for electrons, against a measured 1.2 and 2.8 (Supardan and colleagues, 2019)."], "against_photoemission": "This very pair wasn't compared. In the check's SiO₂ on 4H-SiC, the insulator's conduction edge over the channel's valence edge is 0.13 eV above one group's measured value, and the barrier for holes is 0.88 eV above one group's measured value. Nitrogen moves the valence edge, and this design may miss by another amount.", "quench_ps": 13.8, "partly_crystallised": false, "strongest_bragg_peak_of_the_cations": 0.247, "barriers_ev": {"electrons": 2.123, "holes": 1.583}, "r2scan_gap_at_one_k_point_ev": 2.226, "largest_force_left_ev_angstrom": 0.087, "structure_from_learned_potential": {"lattice_angstrom": [[9.228, 5.328, 0.0], [-9.228, 5.328, 0.0], [0.0, 0.0, 45.783]], "sites_fractional": [["Si", 0.9989, 0.4993, 0.5975], ["Si", 0.1592, 0.8294, 0.5979], ["Si", 0.996, 0.0028, 0.5968], ["Si", 0.1647, 0.3293, 0.5981], ["Si", 0.3347, 0.668, 0.5989], ["Si", 0.325, 0.1652, 0.6], ["Si", 0.499, 0.4965, 0.6014], ["Si", 0.6617, 0.8321, 0.5981], ["Si", 0.4976, 0.9996, 0.5972], ["Si", 0.6657, 0.3346, 0.5981], ["Si", 0.8293, 0.6747, 0.5997], ["Si", 0.8309, 0.1687, 0.598], ["C", 0.1653, 0.6652, 0.5851], ["C", 0.3288, 0.9998, 0.5862], ["C", 0.1644, 0.1655, 0.5839], ["C", 0.3321, 0.4981, 0.5861], ["C", 0.4983, 0.8339, 0.5837], ["C", 0.4961, 0.3291, 0.5863], ["C", 0.6603, 0.6652, 0.5852], ["C", 0.8281, 0.9999, 0.5851], ["C", 0.6648, 0.1681, 0.5845], ["C", 0.8321, 0.5038, 0.5858], ["C", 0.9971, 0.836, 0.5843], ["C", 0.9991, 0.3325, 0.5844], ["Si", 0.1664, 0.6661, 0.5435], ["Si", 0.3323, 0.0003, 0.5439], ["Si", 0.1669, 0.1665, 0.543], ["Si", 0.3335, 0.4998, 0.5442], ["Si", 0.4998, 0.8329, 0.5431], ["Si", 0.499, 0.3324, 0.5441], ["Si", 0.6649, 0.666, 0.5439], ["Si", 0.8321, 0.9997, 0.5433], ["Si", 0.6664, 0.167, 0.5432], ["Si", 0.833, 0.501, 0.5438], ["Si", 0.9993, 0.8337, 0.5433], ["Si", 0.0001, 0.3333, 0.5432], ["C", 0.1667, 0.5, 0.5299], ["C", 0.3333, 0.8333, 0.5299], ["C", 0.1667, 1.0, 0.5299], ["C", 0.3333, 0.3333, 0.5299], ["C", 0.5, 0.6667, 0.5299], ["C", 0.5, 0.1667, 0.5299], ["C", 0.6667, 0.5, 0.5299], ["C", 0.8333, 0.8333, 0.5299], ["C", 0.6667, 1.0, 0.5299], ["C", 0.8333, 0.3333, 0.5299], ["C", 0.0, 0.6667, 0.5299], ["C", 0.0, 0.1667, 0.5299], ["Si", 0.1667, 0.5, 0.4886], ["Si", 0.3333, 0.8333, 0.4886], ["Si", 0.1667, 1.0, 0.4886], ["Si", 0.3333, 0.3333, 0.4886], ["Si", 0.5, 0.6667, 0.4886], ["Si", 0.5, 0.1667, 0.4886], ["Si", 0.6667, 0.5, 0.4886], ["Si", 0.8333, 0.8333, 0.4886], ["Si", 0.6667, 1.0, 0.4886], ["Si", 0.8333, 0.3333, 0.4886], ["Si", 0.0, 0.6667, 0.4886], ["Si", 0.0, 0.1667, 0.4886], ["C", 0.1667, 0.6667, 0.4748], ["C", 0.3333, 0.0, 0.4748], ["C", 0.1667, 0.1667, 0.4748], ["C", 0.3333, 0.5, 0.4748], ["C", 0.5, 0.8333, 0.4748], ["C", 0.5, 0.3333, 0.4748], ["C", 0.6667, 0.6667, 0.4748], ["C", 0.8333, 0.0, 0.4748], ["C", 0.6667, 0.1667, 0.4748], ["C", 0.8333, 0.5, 0.4748], ["C", 0.0, 0.8333, 0.4748], ["C", 0.0, 0.3333, 0.4748], ["Si", 0.1667, 0.6667, 0.4336], ["Si", 0.3333, 0.0, 0.4336], ["Si", 0.1667, 0.1667, 0.4336], ["Si", 0.3333, 0.5, 0.4336], ["Si", 0.5, 0.8333, 0.4336], ["Si", 0.5, 0.3333, 0.4336], ["Si", 0.6667, 0.6667, 0.4336], ["Si", 0.8333, 0.0, 0.4336], ["Si", 0.6667, 0.1667, 0.4336], ["Si", 0.8333, 0.5, 0.4336], ["Si", 0.0, 0.8333, 0.4336], ["Si", 0.0, 0.3333, 0.4336], ["C", 1.0, 0.5, 0.42], ["C", 0.1667, 0.8333, 0.42], ["C", 0.0, 0.0, 0.42], ["C", 0.1667, 0.3333, 0.42], ["C", 0.3333, 0.6667, 0.42], ["C", 0.3333, 0.1667, 0.42], ["C", 0.5, 0.5, 0.42], ["C", 0.6667, 0.8333, 0.42], ["C", 0.5, 1.0, 0.42], ["C", 0.6667, 0.3333, 0.42], ["C", 0.8333, 0.6667, 0.42], ["C", 0.8333, 0.1667, 0.42], ["Si", 1.0, 0.5, 0.3786], ["Si", 0.1667, 0.8333, 0.3786], ["Si", 0.0, 0.0, 0.3786], ["Si", 0.1667, 0.3333, 0.3786], ["Si", 0.3333, 0.6667, 0.3786], ["Si", 0.3333, 0.1667, 0.3786], ["Si", 0.5, 0.5, 0.3786], ["Si", 0.6667, 0.8333, 0.3786], ["Si", 0.5, 1.0, 0.3786], ["Si", 0.6667, 0.3333, 0.3786], ["Si", 0.8333, 0.6667, 0.3786], ["Si", 0.8333, 0.1667, 0.3786], ["C", 0.1667, 0.6667, 0.3648], ["C", 0.3333, 0.0, 0.3648], ["C", 0.1667, 0.1667, 0.3648], ["C", 0.3333, 0.5, 0.3648], ["C", 0.5, 0.8333, 0.3648], ["C", 0.5, 0.3333, 0.3648], ["C", 0.6667, 0.6667, 0.3648], ["C", 0.8333, 0.0, 0.3648], ["C", 0.6667, 0.1667, 0.3648], ["C", 0.8333, 0.5, 0.3648], ["C", 0.0, 0.8333, 0.3648], ["C", 0.0, 0.3333, 0.3648], ["H", 0.1667, 0.6667, 0.3414], ["H", 0.3333, 0.0, 0.3414], ["H", 0.1667, 0.1667, 0.3414], ["H", 0.3333, 0.5, 0.3414], ["H", 0.5, 0.8333, 0.3414], ["H", 0.5, 0.3333, 0.3414], ["H", 0.6667, 0.6667, 0.3414], ["H", 0.8333, 0.0, 0.3414], ["H", 0.6667, 0.1667, 0.3414], ["H", 0.8333, 0.5, 0.3414], ["H", 0.0, 0.8333, 0.3414], ["H", 0.0, 0.3333, 0.3414], ["Si", 0.9948, 0.4959, 0.0011], ["Si", 0.1714, 0.8311, 0.9994], ["Si", 0.0021, 0.0048, 0.9985], ["Si", 0.1728, 0.3505, 0.9954], ["Si", 0.3378, 0.6741, 0.0006], ["Si", 0.3377, 0.1678, 0.9977], ["Si", 0.502, 0.5045, 0.0012], ["Si", 0.6692, 0.8319, 0.001], ["Si", 0.5009, 0.0035, 0.0003], ["Si", 0.6655, 0.3361, 0.0013], ["Si", 0.8335, 0.6667, 0.0002], ["Si", 0.831, 0.1618, 0.0001], ["C", 0.1653, 0.6634, 0.0139], ["C", 0.3338, 0.0013, 0.0137], ["C", 0.1711, 0.1745, 0.0098], ["C", 0.337, 0.5062, 0.0135], ["C", 0.5048, 0.8389, 0.014], ["C", 0.4977, 0.3347, 0.0137], ["C", 0.6689, 0.6673, 0.0151], ["C", 0.8353, 0.9998, 0.0143], ["C", 0.6681, 0.1683, 0.0137], ["C", 0.8336, 0.5023, 0.0145], ["C", 0.0035, 0.836, 0.0116], ["C", 0.9992, 0.3307, 0.0127], ["Si", 0.1663, 0.6659, 0.0551], ["Si", 0.3332, 0.0004, 0.0549], ["Si", 0.1677, 0.1688, 0.0534], ["Si", 0.3334, 0.5005, 0.0548], ["Si", 0.501, 0.8345, 0.0552], ["Si", 0.4988, 0.3332, 0.0549], ["Si", 0.6669, 0.6667, 0.0556], ["Si", 0.8338, 0.0001, 0.0552], ["Si", 0.667, 0.1666, 0.0551], ["Si", 0.8334, 0.5006, 0.0554], ["Si", 0.0007, 0.8341, 0.0542], ["Si", 0.0002, 0.3324, 0.0545], ["C", 0.1667, 0.5, 0.0686], ["C", 0.3333, 0.8333, 0.0686], ["C", 0.1667, 1.0, 0.0686], ["C", 0.3333, 0.3333, 0.0686], ["C", 0.5, 0.6667, 0.0686], ["C", 0.5, 0.1667, 0.0686], ["C", 0.6667, 0.5, 0.0686], ["C", 0.8333, 0.8333, 0.0686], ["C", 0.6667, 1.0, 0.0686], ["C", 0.8333, 0.3333, 0.0686], ["C", 0.0, 0.6667, 0.0686], ["C", 0.0, 0.1667, 0.0686], ["Si", 0.1667, 0.5, 0.11], ["Si", 0.3333, 0.8333, 0.11], ["Si", 0.1667, 1.0, 0.11], ["Si", 0.3333, 0.3333, 0.11], ["Si", 0.5, 0.6667, 0.11], ["Si", 0.5, 0.1667, 0.11], ["Si", 0.6667, 0.5, 0.11], ["Si", 0.8333, 0.8333, 0.11], ["Si", 0.6667, 1.0, 0.11], ["Si", 0.8333, 0.3333, 0.11], ["Si", 0.0, 0.6667, 0.11], ["Si", 0.0, 0.1667, 0.11], ["C", 0.1667, 0.6667, 0.1238], ["C", 0.3333, 0.0, 0.1238], ["C", 0.1667, 0.1667, 0.1238], ["C", 0.3333, 0.5, 0.1238], ["C", 0.5, 0.8333, 0.1238], ["C", 0.5, 0.3333, 0.1238], ["C", 0.6667, 0.6667, 0.1238], ["C", 0.8333, 0.0, 0.1238], ["C", 0.6667, 0.1667, 0.1238], ["C", 0.8333, 0.5, 0.1238], ["C", 0.0, 0.8333, 0.1238], ["C", 0.0, 0.3333, 0.1238], ["Si", 0.1667, 0.6667, 0.165], ["Si", 0.3333, 0.0, 0.165], ["Si", 0.1667, 0.1667, 0.165], ["Si", 0.3333, 0.5, 0.165], ["Si", 0.5, 0.8333, 0.165], ["Si", 0.5, 0.3333, 0.165], ["Si", 0.6667, 0.6667, 0.165], ["Si", 0.8333, 0.0, 0.165], ["Si", 0.6667, 0.1667, 0.165], ["Si", 0.8333, 0.5, 0.165], ["Si", 0.0, 0.8333, 0.165], ["Si", 0.0, 0.3333, 0.165], ["C", 1.0, 0.5, 0.1786], ["C", 0.1667, 0.8333, 0.1786], ["C", 0.0, 0.0, 0.1786], ["C", 0.1667, 0.3333, 0.1786], ["C", 0.3333, 0.6667, 0.1786], ["C", 0.3333, 0.1667, 0.1786], ["C", 0.5, 0.5, 0.1786], ["C", 0.6667, 0.8333, 0.1786], ["C", 0.5, 1.0, 0.1786], ["C", 0.6667, 0.3333, 0.1786], ["C", 0.8333, 0.6667, 0.1786], ["C", 0.8333, 0.1667, 0.1786], ["Si", 1.0, 0.5, 0.22], ["Si", 0.1667, 0.8333, 0.22], ["Si", 0.0, 0.0, 0.22], ["Si", 0.1667, 0.3333, 0.22], ["Si", 0.3333, 0.6667, 0.22], ["Si", 0.3333, 0.1667, 0.22], ["Si", 0.5, 0.5, 0.22], ["Si", 0.6667, 0.8333, 0.22], ["Si", 0.5, 1.0, 0.22], ["Si", 0.6667, 0.3333, 0.22], ["Si", 0.8333, 0.6667, 0.22], ["Si", 0.8333, 0.1667, 0.22], ["C", 0.1667, 0.6667, 0.2338], ["C", 0.3333, 0.0, 0.2338], ["C", 0.1667, 0.1667, 0.2338], ["C", 0.3333, 0.5, 0.2338], ["C", 0.5, 0.8333, 0.2338], ["C", 0.5, 0.3333, 0.2338], ["C", 0.6667, 0.6667, 0.2338], ["C", 0.8333, 0.0, 0.2338], ["C", 0.6667, 0.1667, 0.2338], ["C", 0.8333, 0.5, 0.2338], ["C", 0.0, 0.8333, 0.2338], ["C", 0.0, 0.3333, 0.2338], ["H", 0.1667, 0.6667, 0.2571], ["H", 0.3333, 0.0, 0.2571], ["H", 0.1667, 0.1667, 0.2571], ["H", 0.3333, 0.5, 0.2571], ["H", 0.5, 0.8333, 0.2571], ["H", 0.5, 0.3333, 0.2571], ["H", 0.6667, 0.6667, 0.2571], ["H", 0.8333, 0.0, 0.2571], ["H", 0.6667, 0.1667, 0.2571], ["H", 0.8333, 0.5, 0.2571], ["H", 0.0, 0.8333, 0.2571], ["H", 0.0, 0.3333, 0.2571], ["O", 0.8296, 0.1917, 0.634], ["O", 0.0771, 0.6459, 0.7993], ["O", 0.804, 0.7504, 0.7131], ["Si", 0.9409, 0.4191, 0.7117], ["O", 0.8206, 0.5168, 0.9068], ["N", 0.987, 0.3574, 0.9138], ["Y", 0.5136, 0.3414, 0.6725], ["Si", 0.4335, 0.0903, 0.9411], ["O", 0.3745, 0.4615, 0.6887], ["Si", 0.499, 0.842, 0.6468], ["Y", 0.2184, 0.4961, 0.665], ["N", 0.6887, 0.8251, 0.9631], ["Si", 0.5471, 0.1817, 0.8455], ["Si", 0.1511, 0.8184, 0.8069], ["N", 0.1891, 0.4054, 0.9598], ["O", 0.8335, 0.6178, 0.8568], ["O", 0.0659, 0.0645, 0.8642], ["Si", 0.6745, 0.6631, 0.9502], ["Y", 0.6073, 0.4715, 0.7523], ["Y", 0.3871, 0.5852, 0.9256], ["N", 0.1252, 0.2114, 0.6867], ["O", 0.5113, 0.8718, 0.6819], ["O", 0.814, 0.311, 0.7913], ["Si", 0.0855, 0.459, 0.9422], ["O", 0.8206, 0.044, 0.8575], ["Si", 0.9874, 0.1501, 0.8471], ["O", 0.3567, 0.7094, 0.9657], ["N", 0.0258, 0.8679, 0.8011], ["O", 0.6518, 0.8465, 0.6353], ["O", 0.8093, 0.9737, 0.9147], ["O", 0.0993, 0.9703, 0.6721], ["Y", 0.6114, 0.4458, 0.8783], ["O", 0.6297, 0.0287, 0.7745], ["Si", 0.8421, 0.7538, 0.7991], ["O", 0.0338, 0.5514, 0.8694], ["O", 0.8265, 0.7079, 0.6335], ["O", 0.5926, 0.782, 0.8653], ["O", 0.3787, 0.8783, 0.7305], ["O", 0.5396, 0.1552, 0.8099], ["O", 0.9139, 0.2638, 0.7247], ["O", 0.4255, 0.2076, 0.8612], ["O", 0.5019, 0.986, 0.6329], ["O", 0.3098, 0.9533, 0.9211], ["O", 0.9707, 0.4736, 0.9652], ["O", 0.5542, 0.6738, 0.7514], ["Y", 0.3493, 0.0721, 0.7447], ["Y", 0.4625, 0.9032, 0.8121], ["Si", 0.5754, 0.686, 0.8359], ["O", 0.6791, 0.4891, 0.7005], ["O", 0.0218, 0.1649, 0.813], ["O", 0.4335, 0.8114, 0.9179], ["Y", 0.1605, 0.6891, 0.7484], ["O", 0.987, 0.4751, 0.6341], ["Si", 0.9894, 0.1621, 0.7156], ["O", 0.6869, 0.3352, 0.6353], ["O", 0.4919, 0.0095, 0.964], ["O", 0.8141, 0.1289, 0.9633], ["O", 0.8451, 0.0229, 0.6987], ["O", 0.2557, 0.4944, 0.8884], ["O", 0.1004, 0.8809, 0.7423], ["O", 0.0247, 0.7969, 0.8907], ["Si", 0.2731, 0.3237, 0.7092], ["Si", 0.2952, 0.7927, 0.9402], ["O", 0.9942, 0.03, 0.6327], ["O", 0.6574, 0.3345, 0.9668], ["Y", 0.8806, 0.4815, 0.8218], ["O", 0.1734, 0.6275, 0.9278], ["O", 0.5343, 0.5275, 0.8465], ["O", 0.3565, 0.1603, 0.9615], ["O", 0.5583, 0.1795, 0.9167], ["Si", 0.1126, 0.8258, 0.6669], ["O", 0.9594, 0.6959, 0.6795], ["Y", 0.7201, 0.8998, 0.7406], ["O", 0.1904, 0.8207, 0.9646], ["Y", 0.8513, 0.862, 0.874], ["O", 0.1629, 0.3161, 0.7339], ["N", 0.9088, 0.5403, 0.7306], ["O", 0.8418, 0.8424, 0.7698], ["Y", 0.7806, 0.3286, 0.9319], ["N", 0.4797, 0.7032, 0.8086], ["O", 0.1394, 0.8122, 0.6329], ["Si", 0.8455, 0.6226, 0.7076], ["O", 0.5796, 0.2483, 0.758], ["O", 0.1989, 0.1121, 0.7717], ["O", 0.7544, 0.7782, 0.8259], ["O", 0.2377, 0.8678, 0.8378], ["O", 0.4151, 0.4409, 0.7798], ["Y", 0.6151, 0.9617, 0.8903], ["O", 0.6316, 0.6297, 0.9159], ["Si", 0.8274, 0.9881, 0.9495], ["Y", 0.1714, 0.2985, 0.781], ["O", 0.6999, 0.3226, 0.8534], ["O", 0.3914, 0.2816, 0.7206], ["O", 0.5068, 0.4761, 0.6359], ["O", 0.2436, 0.8207, 0.6827], ["O", 0.9798, 0.0081, 0.9626], ["Si", 0.1386, 0.1349, 0.6538], ["O", 0.8112, 0.6555, 0.9642], ["O", 0.288, 0.8871, 0.7832], ["O", 0.1599, 0.3064, 0.6341], ["O", 0.0334, 0.3172, 0.8561], ["N", 0.3543, 0.6862, 0.6359], ["Si", 0.9415, 0.6244, 0.8835], ["O", 0.8399, 0.3568, 0.6815], ["O", 0.5186, 0.0234, 0.856], ["O", 0.7688, 0.5811, 0.7923], ["O", 0.296, 0.1641, 0.6372], ["O", 0.1115, 0.5193, 0.703], ["O", 0.9727, 0.0621, 0.7456], ["Si", 0.4286, 0.6034, 0.777], ["Y", 0.2293, 0.9922, 0.875], ["Si", 0.0398, 0.9579, 0.7654], ["O", 0.4488, 0.0943, 0.6942], ["Si", 0.6563, 0.1913, 0.7814], ["O", 0.5196, 0.5332, 0.9649], ["Y", 0.8368, 0.8508, 0.6688], ["Si", 0.4047, 0.9273, 0.6966], ["O", 0.2673, 0.5699, 0.7676], ["Si", 0.0847, 0.4313, 0.8831], ["Si", 0.8355, 0.3366, 0.6474]]}, "structure_after_r2scan": {"lattice_angstrom": [[9.228, 5.328, 0.0], [-9.228, 5.328, 0.0], [0.0, 0.0, 45.783]], "sites_fractional": [["Si", 0.9967, 0.4963, 0.5975], ["Si", 0.1593, 0.8249, 0.5978], ["Si", 0.9982, 0.0013, 0.598], ["Si", 0.1645, 0.3348, 0.5988], ["Si", 0.3351, 0.6651, 0.5983], ["Si", 0.3223, 0.1615, 0.6004], ["Si", 0.4977, 0.4963, 0.6009], ["Si", 0.6631, 0.8309, 0.5977], ["Si", 0.4982, 0.9974, 0.5976], ["Si", 0.6655, 0.3324, 0.5984], ["Si", 0.8297, 0.6712, 0.5995], ["Si", 0.8314, 0.1676, 0.5977], ["C", 0.1643, 0.662, 0.5848], ["C", 0.3285, 0.9974, 0.5867], ["C", 0.1638, 0.1665, 0.585], ["C", 0.3332, 0.4979, 0.585], ["C", 0.4995, 0.8333, 0.5834], ["C", 0.4947, 0.3267, 0.5869], ["C", 0.6615, 0.6642, 0.5851], ["C", 0.8308, 0.9991, 0.5856], ["C", 0.6637, 0.1658, 0.5845], ["C", 0.8308, 0.5016, 0.5855], ["C", 0.9983, 0.8346, 0.5846], ["C", 0.9975, 0.3316, 0.5838], ["Si", 0.1661, 0.6651, 0.5435], ["Si", 0.3324, 1.0, 0.5441], ["Si", 0.1667, 0.1668, 0.5437], ["Si", 0.3338, 0.4998, 0.544], ["Si", 0.5001, 0.8329, 0.543], ["Si", 0.4985, 0.3316, 0.5443], ["Si", 0.6649, 0.6658, 0.5439], ["Si", 0.8329, 0.9998, 0.5436], ["Si", 0.6662, 0.1666, 0.5434], ["Si", 0.8328, 0.5006, 0.5439], ["Si", 0.9995, 0.8336, 0.5436], ["Si", 1.0, 0.3333, 0.5432], ["C", 0.1667, 0.5, 0.5299], ["C", 0.3333, 0.8333, 0.5299], ["C", 0.1667, 1.0, 0.5299], ["C", 0.3333, 0.3333, 0.5299], ["C", 0.5, 0.6667, 0.5299], ["C", 0.5, 0.1667, 0.5299], ["C", 0.6667, 0.5, 0.5299], ["C", 0.8333, 0.8333, 0.5299], ["C", 0.6667, 1.0, 0.5299], ["C", 0.8333, 0.3333, 0.5299], ["C", 0.0, 0.6667, 0.5299], ["C", 0.0, 0.1667, 0.5299], ["Si", 0.1667, 0.5, 0.4886], ["Si", 0.3333, 0.8333, 0.4886], ["Si", 0.1667, 1.0, 0.4886], ["Si", 0.3333, 0.3333, 0.4886], ["Si", 0.5, 0.6667, 0.4886], ["Si", 0.5, 0.1667, 0.4886], ["Si", 0.6667, 0.5, 0.4886], ["Si", 0.8333, 0.8333, 0.4886], ["Si", 0.6667, 1.0, 0.4886], ["Si", 0.8333, 0.3333, 0.4886], ["Si", 0.0, 0.6667, 0.4886], ["Si", 0.0, 0.1667, 0.4886], ["C", 0.1667, 0.6667, 0.4748], ["C", 0.3333, 0.0, 0.4748], ["C", 0.1667, 0.1667, 0.4748], ["C", 0.3333, 0.5, 0.4748], ["C", 0.5, 0.8333, 0.4748], ["C", 0.5, 0.3333, 0.4748], ["C", 0.6667, 0.6667, 0.4748], ["C", 0.8333, 0.0, 0.4748], ["C", 0.6667, 0.1667, 0.4748], ["C", 0.8333, 0.5, 0.4748], ["C", 0.0, 0.8333, 0.4748], ["C", 0.0, 0.3333, 0.4748], ["Si", 0.1667, 0.6667, 0.4336], ["Si", 0.3333, 0.0, 0.4336], ["Si", 0.1667, 0.1667, 0.4336], ["Si", 0.3333, 0.5, 0.4336], ["Si", 0.5, 0.8333, 0.4336], ["Si", 0.5, 0.3333, 0.4336], ["Si", 0.6667, 0.6667, 0.4336], ["Si", 0.8333, 0.0, 0.4336], ["Si", 0.6667, 0.1667, 0.4336], ["Si", 0.8333, 0.5, 0.4336], ["Si", 0.0, 0.8333, 0.4336], ["Si", 0.0, 0.3333, 0.4336], ["C", 1.0, 0.5, 0.42], ["C", 0.1667, 0.8333, 0.42], ["C", 0.0, 0.0, 0.42], ["C", 0.1667, 0.3333, 0.42], ["C", 0.3333, 0.6667, 0.42], ["C", 0.3333, 0.1667, 0.42], ["C", 0.5, 0.5, 0.42], ["C", 0.6667, 0.8333, 0.42], ["C", 0.5, 1.0, 0.42], ["C", 0.6667, 0.3333, 0.42], ["C", 0.8333, 0.6667, 0.42], ["C", 0.8333, 0.1667, 0.42], ["Si", 1.0, 0.5, 0.3786], ["Si", 0.1667, 0.8333, 0.3786], ["Si", 0.0, 0.0, 0.3786], ["Si", 0.1667, 0.3333, 0.3786], ["Si", 0.3333, 0.6667, 0.3786], ["Si", 0.3333, 0.1667, 0.3786], ["Si", 0.5, 0.5, 0.3786], ["Si", 0.6667, 0.8333, 0.3786], ["Si", 0.5, 1.0, 0.3786], ["Si", 0.6667, 0.3333, 0.3786], ["Si", 0.8333, 0.6667, 0.3786], ["Si", 0.8333, 0.1667, 0.3786], ["C", 0.1667, 0.6667, 0.3648], ["C", 0.3333, 0.0, 0.3648], ["C", 0.1667, 0.1667, 0.3648], ["C", 0.3333, 0.5, 0.3648], ["C", 0.5, 0.8333, 0.3648], ["C", 0.5, 0.3333, 0.3648], ["C", 0.6667, 0.6667, 0.3648], ["C", 0.8333, 0.0, 0.3648], ["C", 0.6667, 0.1667, 0.3648], ["C", 0.8333, 0.5, 0.3648], ["C", 0.0, 0.8333, 0.3648], ["C", 0.0, 0.3333, 0.3648], ["H", 0.1667, 0.6667, 0.3414], ["H", 0.3333, 0.0, 0.3414], ["H", 0.1667, 0.1667, 0.3414], ["H", 0.3333, 0.5, 0.3414], ["H", 0.5, 0.8333, 0.3414], ["H", 0.5, 0.3333, 0.3414], ["H", 0.6667, 0.6667, 0.3414], ["H", 0.8333, 0.0, 0.3414], ["H", 0.6667, 0.1667, 0.3414], ["H", 0.8333, 0.5, 0.3414], ["H", 0.0, 0.8333, 0.3414], ["H", 0.0, 0.3333, 0.3414], ["Si", 0.995, 0.4942, 0.0012], ["Si", 0.172, 0.8296, 0.9992], ["Si", 0.0032, 0.0042, 0.999], ["Si", 0.1741, 0.3492, 0.9961], ["Si", 0.3382, 0.673, 0.0006], ["Si", 0.336, 0.166, 0.9983], ["Si", 0.5035, 0.5042, 0.0011], ["Si", 0.67, 0.8319, 0.0013], ["Si", 0.5027, 0.0056, 0.9999], ["Si", 0.667, 0.3371, 0.0013], ["Si", 0.8352, 0.6665, 0.0006], ["Si", 0.8325, 0.1611, 0.0009], ["C", 0.1656, 0.6621, 0.0138], ["C", 0.3343, 0.0003, 0.0135], ["C", 0.1712, 0.1734, 0.0105], ["C", 0.3389, 0.506, 0.0136], ["C", 0.5052, 0.8396, 0.0137], ["C", 0.4979, 0.3339, 0.0136], ["C", 0.6697, 0.6668, 0.0152], ["C", 0.8361, 0.9991, 0.0147], ["C", 0.6694, 0.1687, 0.0137], ["C", 0.8348, 0.5023, 0.0147], ["C", 0.005, 0.8358, 0.0117], ["C", 0.0002, 0.33, 0.0132], ["Si", 0.1662, 0.6655, 0.0549], ["Si", 0.3333, 0.0001, 0.0547], ["Si", 0.1678, 0.1685, 0.0535], ["Si", 0.334, 0.5006, 0.0547], ["Si", 0.5012, 0.8348, 0.055], ["Si", 0.4987, 0.3331, 0.0548], ["Si", 0.6669, 0.6665, 0.0556], ["Si", 0.8338, 0.9999, 0.0554], ["Si", 0.6671, 0.1666, 0.055], ["Si", 0.8336, 0.5006, 0.0554], ["Si", 0.0011, 0.8339, 0.0542], ["Si", 0.0004, 0.3322, 0.0546], ["C", 0.1667, 0.5, 0.0686], ["C", 0.3333, 0.8333, 0.0686], ["C", 0.1667, 1.0, 0.0686], ["C", 0.3333, 0.3333, 0.0686], ["C", 0.5, 0.6667, 0.0686], ["C", 0.5, 0.1667, 0.0686], ["C", 0.6667, 0.5, 0.0686], ["C", 0.8333, 0.8333, 0.0686], ["C", 0.6667, 1.0, 0.0686], ["C", 0.8333, 0.3333, 0.0686], ["C", 0.0, 0.6667, 0.0686], ["C", 0.0, 0.1667, 0.0686], ["Si", 0.1667, 0.5, 0.11], ["Si", 0.3333, 0.8333, 0.11], ["Si", 0.1667, 1.0, 0.11], ["Si", 0.3333, 0.3333, 0.11], ["Si", 0.5, 0.6667, 0.11], ["Si", 0.5, 0.1667, 0.11], ["Si", 0.6667, 0.5, 0.11], ["Si", 0.8333, 0.8333, 0.11], ["Si", 0.6667, 1.0, 0.11], ["Si", 0.8333, 0.3333, 0.11], ["Si", 0.0, 0.6667, 0.11], ["Si", 0.0, 0.1667, 0.11], ["C", 0.1667, 0.6667, 0.1238], ["C", 0.3333, 0.0, 0.1238], ["C", 0.1667, 0.1667, 0.1238], ["C", 0.3333, 0.5, 0.1238], ["C", 0.5, 0.8333, 0.1238], ["C", 0.5, 0.3333, 0.1238], ["C", 0.6667, 0.6667, 0.1238], ["C", 0.8333, 0.0, 0.1238], ["C", 0.6667, 0.1667, 0.1238], ["C", 0.8333, 0.5, 0.1238], ["C", 0.0, 0.8333, 0.1238], ["C", 0.0, 0.3333, 0.1238], ["Si", 0.1667, 0.6667, 0.165], ["Si", 0.3333, 0.0, 0.165], ["Si", 0.1667, 0.1667, 0.165], ["Si", 0.3333, 0.5, 0.165], ["Si", 0.5, 0.8333, 0.165], ["Si", 0.5, 0.3333, 0.165], ["Si", 0.6667, 0.6667, 0.165], ["Si", 0.8333, 0.0, 0.165], ["Si", 0.6667, 0.1667, 0.165], ["Si", 0.8333, 0.5, 0.165], ["Si", 0.0, 0.8333, 0.165], ["Si", 0.0, 0.3333, 0.165], ["C", 1.0, 0.5, 0.1786], ["C", 0.1667, 0.8333, 0.1786], ["C", 0.0, 0.0, 0.1786], ["C", 0.1667, 0.3333, 0.1786], ["C", 0.3333, 0.6667, 0.1786], ["C", 0.3333, 0.1667, 0.1786], ["C", 0.5, 0.5, 0.1786], ["C", 0.6667, 0.8333, 0.1786], ["C", 0.5, 1.0, 0.1786], ["C", 0.6667, 0.3333, 0.1786], ["C", 0.8333, 0.6667, 0.1786], ["C", 0.8333, 0.1667, 0.1786], ["Si", 1.0, 0.5, 0.22], ["Si", 0.1667, 0.8333, 0.22], ["Si", 0.0, 0.0, 0.22], ["Si", 0.1667, 0.3333, 0.22], ["Si", 0.3333, 0.6667, 0.22], ["Si", 0.3333, 0.1667, 0.22], ["Si", 0.5, 0.5, 0.22], ["Si", 0.6667, 0.8333, 0.22], ["Si", 0.5, 1.0, 0.22], ["Si", 0.6667, 0.3333, 0.22], ["Si", 0.8333, 0.6667, 0.22], ["Si", 0.8333, 0.1667, 0.22], ["C", 0.1667, 0.6667, 0.2338], ["C", 0.3333, 0.0, 0.2338], ["C", 0.1667, 0.1667, 0.2338], ["C", 0.3333, 0.5, 0.2338], ["C", 0.5, 0.8333, 0.2338], ["C", 0.5, 0.3333, 0.2338], ["C", 0.6667, 0.6667, 0.2338], ["C", 0.8333, 0.0, 0.2338], ["C", 0.6667, 0.1667, 0.2338], ["C", 0.8333, 0.5, 0.2338], ["C", 0.0, 0.8333, 0.2338], ["C", 0.0, 0.3333, 0.2338], ["H", 0.1667, 0.6667, 0.2571], ["H", 0.3333, 0.0, 0.2571], ["H", 0.1667, 0.1667, 0.2571], ["H", 0.3333, 0.5, 0.2571], ["H", 0.5, 0.8333, 0.2571], ["H", 0.5, 0.3333, 0.2571], ["H", 0.6667, 0.6667, 0.2571], ["H", 0.8333, 0.0, 0.2571], ["H", 0.6667, 0.1667, 0.2571], ["H", 0.8333, 0.5, 0.2571], ["H", 0.0, 0.8333, 0.2571], ["H", 0.0, 0.3333, 0.2571], ["O", 0.8285, 0.187, 0.6335], ["O", 0.0733, 0.6048, 0.7997], ["O", 0.808, 0.7252, 0.7121], ["Si", 0.9313, 0.3859, 0.7131], ["O", 0.8113, 0.4796, 0.9064], ["N", 0.9815, 0.3389, 0.916], ["Y", 0.5047, 0.3418, 0.6704], ["Si", 0.4243, 0.0892, 0.9409], ["O", 0.3626, 0.4367, 0.6896], ["Si", 0.5006, 0.8353, 0.6461], ["Y", 0.2231, 0.5007, 0.6661], ["N", 0.6927, 0.8261, 0.9636], ["Si", 0.5407, 0.1395, 0.8436], ["Si", 0.1486, 0.7778, 0.8074], ["N", 0.1926, 0.4061, 0.9607], ["O", 0.8286, 0.5758, 0.8564], ["O", 0.0578, 0.0184, 0.8655], ["Si", 0.6807, 0.6664, 0.9505], ["Y", 0.6073, 0.4294, 0.7518], ["Y", 0.3853, 0.5731, 0.9262], ["N", 0.1238, 0.1739, 0.6878], ["O", 0.5077, 0.8476, 0.6817], ["O", 0.8078, 0.2701, 0.7906], ["Si", 0.0823, 0.4497, 0.9428], ["O", 0.8147, 0.9958, 0.8569], ["Si", 0.9834, 0.1065, 0.8486], ["O", 0.3597, 0.7088, 0.9655], ["N", 0.0233, 0.8275, 0.8017], ["O", 0.654, 0.8412, 0.6349], ["O", 0.8153, 0.9708, 0.915], ["O", 0.0936, 0.9273, 0.6744], ["Y", 0.6021, 0.3938, 0.8788], ["O", 0.6276, 0.986, 0.7735], ["Si", 0.8396, 0.7149, 0.8], ["O", 0.0259, 0.5082, 0.8688], ["O", 0.8288, 0.6978, 0.6337], ["O", 0.5809, 0.7393, 0.8648], ["O", 0.3642, 0.829, 0.7307], ["O", 0.5339, 0.1099, 0.8083], ["O", 0.9067, 0.2308, 0.7255], ["O", 0.4163, 0.1633, 0.8581], ["O", 0.5052, 0.9817, 0.6334], ["O", 0.3105, 0.9449, 0.9212], ["O", 0.9675, 0.4651, 0.9654], ["O", 0.5541, 0.634, 0.7506], ["Y", 0.3409, 0.0327, 0.7443], ["Y", 0.458, 0.8582, 0.8121], ["Si", 0.5713, 0.6424, 0.836], ["O", 0.6727, 0.4638, 0.6996], ["O", 0.026, 0.1331, 0.8149], ["O", 0.4301, 0.7996, 0.9171], ["Y", 0.1534, 0.6452, 0.7497], ["O", 0.9801, 0.4727, 0.6341], ["Si", 0.9862, 0.1311, 0.7171], ["O", 0.6854, 0.3309, 0.6356], ["O", 0.4994, 0.0214, 0.9632], ["O", 0.8139, 0.1256, 0.964], ["O", 0.8408, 0.9943, 0.6999], ["O", 0.2496, 0.4652, 0.8903], ["O", 0.0948, 0.8426, 0.7426], ["O", 0.0204, 0.7553, 0.8904], ["Si", 0.2676, 0.2949, 0.7098], ["Si", 0.2933, 0.783, 0.9399], ["O", 0.0006, 0.0173, 0.6347], ["O", 0.6603, 0.3395, 0.9668], ["Y", 0.8733, 0.4414, 0.8212], ["O", 0.1712, 0.617, 0.9279], ["O", 0.5285, 0.4852, 0.8478], ["O", 0.3459, 0.1541, 0.962], ["O", 0.5391, 0.1975, 0.9167], ["Si", 0.1031, 0.7821, 0.6668], ["O", 0.9523, 0.6505, 0.6786], ["Y", 0.7173, 0.8644, 0.7419], ["O", 0.1931, 0.817, 0.9644], ["Y", 0.8418, 0.8132, 0.8757], ["O", 0.1538, 0.278, 0.7348], ["N", 0.8916, 0.5031, 0.7315], ["O", 0.8392, 0.8065, 0.7711], ["Y", 0.769, 0.2977, 0.9342], ["N", 0.4828, 0.663, 0.8078], ["O", 0.1404, 0.8008, 0.6327], ["Si", 0.8408, 0.5913, 0.7072], ["O", 0.5753, 0.2043, 0.7566], ["O", 0.1936, 0.0721, 0.7724], ["O", 0.7518, 0.7359, 0.8273], ["O", 0.2364, 0.8257, 0.8381], ["O", 0.4171, 0.4015, 0.7797], ["Y", 0.6176, 0.9232, 0.8885], ["O", 0.6493, 0.6423, 0.9158], ["Si", 0.831, 0.9872, 0.9497], ["Y", 0.1748, 0.2609, 0.7824], ["O", 0.6924, 0.2801, 0.8523], ["O", 0.3901, 0.2572, 0.7205], ["O", 0.5053, 0.4801, 0.6357], ["O", 0.2318, 0.7659, 0.6814], ["O", 0.9834, 0.01, 0.9632], ["Si", 0.1369, 0.0843, 0.6584], ["O", 0.8158, 0.6573, 0.9645], ["O", 0.2842, 0.8457, 0.7835], ["O", 0.1613, 0.3367, 0.6338], ["O", 0.0267, 0.2679, 0.8604], ["N", 0.358, 0.6815, 0.6349], ["Si", 0.9353, 0.5827, 0.8831], ["O", 0.8395, 0.3324, 0.6818], ["O", 0.5192, 0.9858, 0.8552], ["O", 0.7653, 0.5429, 0.7924], ["O", 0.2916, 0.1514, 0.6387], ["O", 0.1043, 0.4879, 0.7065], ["O", 0.9678, 0.0252, 0.7464], ["Si", 0.4302, 0.5637, 0.7765], ["Y", 0.2227, 0.9535, 0.8741], ["Si", 0.034, 0.9185, 0.7659], ["O", 0.4137, 0.0418, 0.6961], ["Si", 0.6521, 0.1483, 0.7801], ["O", 0.5238, 0.5345, 0.9646], ["Y", 0.8229, 0.827, 0.6691], ["Si", 0.3873, 0.8815, 0.6973], ["O", 0.2682, 0.5311, 0.7679], ["Si", 0.0775, 0.3937, 0.8848], ["Si", 0.834, 0.3297, 0.6475]]}, "definitions": "The barrier for holes is the channel's valence edge less the insulator's, and that for electrons is the insulator's conduction edge less the channel's. By our own rule, the glass's valence edge passes over one filled level for every 20 anions, which in oxides usually puts it 0.2 to 0.7 eV under the highest, and with nitrogen can put it further. Its conduction edge passes over up to as many empty levels that are spread over fewer than ten atoms.", "run_times": ["r²SCAN and HSE06 on the channel's crystal (8 atoms): 8 s on 16 vCPUs (Intel Xeon).", "melt, quench and vibrations of the glass with PET-MAD, 6 runs (109 atoms): 1,923 to 4,652 s each on 4 vCPUs (AMD EPYC).", "r²SCAN relaxation of the glass in the DFT code, 6 runs (109 atoms): 134 to 422 s each on 16 vCPUs (AMD EPYC, Intel Xeon).", "levels of the glass in the DFT code, once with HSE06 and twice with dielectric-dependent PBE0, 6 runs (109 atoms): 212 to 875 s each on 16 vCPUs (AMD EPYC, Intel Xeon).", "melt and quench of the insulator on the channel with PET-MAD, 10 runs (288 atoms): 916 to 1,949 s each on 16 vCPUs (AMD EPYC, Intel Xeon).", "r²SCAN relaxation of the stack in the DFT code, 10 runs (384 atoms): 210 to 417 s each on 16 vCPUs (AMD EPYC, Intel Xeon)."]}